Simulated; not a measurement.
{"property": "core-level binding energies and their shifts (XPS)", "surface": "hydroxylated α-Al₂O₃(0001), with 15.3 bridging OH per nm²", "species": "What this step leaves on the surface.", "step": "First ligand exchange, on hydroxylated α-Al₂O₃(0001), with 15.3 bridging OH per nm²: Si(nPr)Cl₃ binds at O–H and loses Cl as HCl", "equation": "O–H* + Si(nPr)Cl₃ → O–Si(nPr)Cl₂* + HCl", "notation": "A star marks what is bound to the surface. nPr is propyl.", "molecules": ["Si(nPr)Cl₃, trichloro(propyl)silane", "HCl, hydrogen chloride"], "structure_from": "r²SCAN+rVV10 in our DFT code relaxed it, after a search with a learned potential. In that functional the step's energy is -0.46 eV, where a negative one is downhill. That doesn't show that the step occurs, and the product may have lower forms.", "series": ["Core levels after a step on several surfaces: Si(nPr)Cl₃ binds at X–H and loses Cl as HCl, changing the surface", "Core levels after a step on hydroxylated α-Al₂O₃(0001), with 15.3 bridging OH per nm²: Si(nPr)L₃ binds at O–H and loses L as HL, changing the ligand L", "Core levels after a step on hydroxylated α-Al₂O₃(0001), with 15.3 bridging OH per nm²: a precursor of Si binds at O–H and loses Cl as HCl, changing the rest of the precursor"], "slab": "The slab was cut from the bulk crystal, with 4 Al–O₃–Al layers, of which the lowest is held. Each outer Al was replaced by three H. Its back is bare and relaxed. Here its cell has 49 Al, 84 O, 27 H, Si, 3 C and 2 Cl in all, on 1.37 nm², which makes 0.73 of the added species per nm².", "definition": "A binding energy is the energy that takes one electron out of that atom's core shell, with the other electrons relaxed and the nuclei held, as in the main line of an X-ray photoelectron spectrum (XPS). It counts from the clean face's vacuum level, with the substrate's own lines held where they are on the clean face, as spectra are aligned in practice. A measured spectrum counts from the sample's Fermi level, and so lies several eV lower, so it's the distances between the lines here, the substrate's included, that compare with one. A shift is this line less the other, so that a positive one is a higher binding energy. Its initial-state part is the change in the depth of the shell's Kohn–Sham level without a hole, and its final-state part is the rest, which is negative where the hole is better screened. Satellites, multiplets and vibrations are left out.", "method": "Plane-wave PAW DFT in VASP 6.6.1, in r²SCAN, HSE06 and PBEsol, all on that one structure, with a cutoff of 450 eV, real-space projectors, Gaussian smearing of 0.05 eV, the Γ point, and the Coulomb kernel cut off across the vacuum. The PAW files are Al_GW, O, H, Si_GW, C and Cl_GW. Each energy is the difference of two self-consistent total energies, with and without the hole (ΔSCF). The hole is spherical and has no spin, and the rest of the core is frozen. The runs have no spin. The electron leaves the slab. Our own classical correction turns the thin slab, with a hole in every cell, into a thick solid with one hole. It treats the hole as a charge in a layered dielectric (after Komsa and Pasquarello, Phys. Rev. Lett. 110, 095505, 2013), whose permittivity is the slab's own answer to a field in r²SCAN. With a hole the bands' fillings are held, with few or no empty bands, so VASP's warnings of too few bands and of their order are expected. The energy is minimised until a step gains under 3 meV, or for at most 16 steps (twice, if those still gain over 30), in PBEsol from the ground state's orbitals, and then in each other functional from the last one's. That aims at the state which grows out of the ground state, though where the hole pulls an empty level down, electrons can drift into it. Charges are Bader's, from critic2, and count the hole's own. They're only a rough guide to a shift, since a hole makes its atom's basin swell, and the border between two atoms of one element moves easily. So a species' gain of Bader electrons overstates what the hole draws from the slab, most of all where its atom is bonded to the surface. A bond here is a distance within about 0.4 Å of the sum of two covalent radii. For H that is 0.3 Å, so a line's fragment may be named without an H that bridges to the surface.", "scale": "The calculation gives only differences, so each functional is made to match one measured line of each element, which no shift depends on: Si 2p3/2 at 107.1 eV in SiH4 gas (our estimate from the 107.3 eV that Ozaki et al., 2016 give for Si 2p, which we take for the doublet's centre); Cl 2p3/2 at 207.39 eV in HCl gas (as given by Beach, 1985); C 1s at 290.84 eV in CH4 gas (as given by Wang and Chong, 2025); O 1s at 539.9 eV in H2O gas (as given by Ozaki et al., 2016); Al 2p3/2 at 72.7 eV from the Fermi level in aluminium (as given by Preobrajenski et al., 2021), with HSE06 made to match r²SCAN on AlCl3 gas instead. ", "known_errors": "Our lab check was on OH, water and small molecules on oxides, half of them on TiO₂. r²SCAN missed 14 measured shifts between two lines of one element in one sample by 0.30 eV on average, or 11% of their mean size (HSE06 by 0.31 eV and PBEsol by 0.29 eV), and by 1.1 at most, and had the right sign in 14 of the 14 of 0.2 eV or more. It missed 4 distances between lines of unlike elements by 0.34 eV on average, or 0.16% (HSE06 by 0.26 eV and PBEsol by 0.53 eV), and by 0.5 at most. That met our own marks. It had no case like this one, with such a species on this sort of substrate, so these values' errors may be larger. The scale of Al is set in a metallic crystal, and carries over to other materials less well. On such scales r²SCAN's binding energies of gases were off from measurements by -0.1 to +0.1 eV for Sn, -1.2 to -0.3 eV for Ti, -1.1 to -0.3 eV for Cr, +0.3 to +0.4 eV for Fe and +0.2 to +0.9 eV for Co (at most 0.3%), and no other element was tested. A distance between such a line and another element's has that error too, and shifts between like compounds should be surer. On the molecules by which we chose the PAW files, r²SCAN's shifts differed on average from those of all-electron PySCF, whose whole core relaxes, by 0.18 eV for Si (7%; 6 molecules; 0.11 eV in the final-state part alone), 0.09 eV for Cl (3%; 7 molecules; 0.03 eV in the final-state part alone), 0.05 eV for C (1%; 10 molecules; 0.03 eV in the final-state part alone), 0.03 eV for O (2%; 8 molecules; 0.05 eV in the final-state part alone) and 0.15 eV for Al (6%; 6 molecules; 0.09 eV in the final-state part alone). In tests on a few insulators and semiconductors, a line moved by 0.03 eV on average and 0.16 at most with the holes twice as far apart, at the same coverage (21 holes, in PBEsol); by 0.03 eV on average and 0.10 at most with a thicker slab (9 holes, in PBEsol); by 0.01 eV on average and 0.08 at most with a finer k-mesh (15 holes, in PBEsol); by 0.03 eV on average and 0.13 at most with a cutoff of 600 eV and exact projectors (9 holes, in r²SCAN). Between our thin slabs of one compound, the distance of the substrate's own lines from each other varies by up to about 0.4 eV (0.7 in SrTiO₃). No shift of a surface species from a free molecule was checked against measurements, and such a one also has the error of the face's vacuum level. The lines are for this coverage, and include the field of the species in the other cells. In three PBEsol tests outside metals, a quarter of the coverage moved a line by 0.14 to 0.37 eV, or 14 to 27% of the species' change to the vacuum level. A line also depends on its structure: bonds 0.02 Å shorter moved one molecule's Hf 4f by 0.22 eV.", "substrate": {"about": "Its own lines are of a hole on one atom near the clean slab's middle, which is only 4 Å under its outermost atoms, moved by their initial-state shifts to the mean of that element's atoms there.", "binding_energy_eV": {"Al 2p3/2": {"r²SCAN": 77.52, "HSE06": 77.42, "PBEsol": 77.28}, "O 1s": {"r²SCAN": 534.24, "HSE06": 534.16, "PBEsol": 534.34}}, "standard_deviation_of_those_atoms'_levels_in_r²SCAN_eV": {"Al": 0.13, "O": 0.04}, "electronic_permittivity_in_the_slab's_middle_in_r²SCAN": 3.1, "change_of_the_vacuum_level_from_the_clean_face's_in_r²SCAN_eV": 0.7}, "lines": [{"line": "Si 2p3/2", "atom": "Si1", "which_is": "Si in C3H7Cl2Si, bonded to C and 2 Cl, and to O of the surface", "atoms_like_it_with_itself": 1, "bond_lengths_ang": {"C": [1.86], "Cl": [2.1, 2.11], "surface O": [1.61]}, "height_over_the_clean_face's_outermost_heavy_atom_ang": 1.8, "binding_energy_eV": {"r²SCAN": 106.57, "HSE06": 106.63, "PBEsol": 106.43}, "shifts": [{"from": "free Si(nPr)Cl3's Si bonded to C and 3 Cl", "eV": {"r²SCAN": -2.33, "HSE06": -2.35, "PBEsol": -2.33}, "initial-state_part_in_r²SCAN_eV": -1.58, "final-state_part_in_r²SCAN_eV": -0.75}], "in_r²SCAN": {"bader_charge_without_and_with_the_hole_e": [2.92, 2.33], "species'_gain_of_bader_electrons_with_the_hole": 0.29, "correction_for_the_hole's_images_already_included_eV": 2.49}}, {"line": "Cl 2p3/2", "atom": "Cl2", "which_is": "Cl in C3H7Cl2Si, bonded to Si", "atoms_like_it_with_itself": 2, "bond_lengths_ang": {"Si": [2.1]}, "hydrogen_bonds": ["accepted from O, 2.18 Å from the H"], "height_over_the_clean_face's_outermost_heavy_atom_ang": 2.7, "binding_energy_eV": {"r²SCAN": 203.93, "HSE06": 203.91, "PBEsol": 203.92}, "shifts": [{"from": "free Si(nPr)Cl3's Cl bonded to Si", "eV": {"r²SCAN": -2.22, "HSE06": -2.24, "PBEsol": -2.21}, "initial-state_part_in_r²SCAN_eV": -1.3, "final-state_part_in_r²SCAN_eV": -0.92}], "in_r²SCAN": {"bader_charge_without_and_with_the_hole_e": [-0.77, 0.01], "species'_gain_of_bader_electrons_with_the_hole": 0.13, "correction_for_the_hole's_images_already_included_eV": 2.53}}, {"line": "C 1s", "atom": "C3", "which_is": "C in C3H7Cl2Si, bonded to 2 H, C and Si", "atoms_like_it_with_itself": 1, "bond_lengths_ang": {"H": [1.09, 1.1], "C": [1.53], "Si": [1.86]}, "height_over_the_clean_face's_outermost_heavy_atom_ang": 2.7, "binding_energy_eV": {"r²SCAN": 288.38, "HSE06": 288.43, "PBEsol": 288.47}, "shifts": [{"from": "free Si(nPr)Cl3's C bonded to 2 H, C and Si", "eV": {"r²SCAN": -2.23, "HSE06": -2.24, "PBEsol": -2.23}, "initial-state_part_in_r²SCAN_eV": -1.39, "final-state_part_in_r²SCAN_eV": -0.84}], "in_r²SCAN": {"bader_charge_without_and_with_the_hole_e": [-0.72, -1.4], "species'_gain_of_bader_electrons_with_the_hole": 0.11, "correction_for_the_hole's_images_already_included_eV": 2.56}}, {"line": "C 1s", "atom": "C4", "which_is": "C in C3H7Cl2Si, bonded to 2 H and 2 C", "atoms_like_it_with_itself": 1, "bond_lengths_ang": {"H": [1.09, 1.09], "C": [1.52, 1.53]}, "height_over_the_clean_face's_outermost_heavy_atom_ang": 2.9, "binding_energy_eV": {"r²SCAN": 288.91, "HSE06": 288.92, "PBEsol": 288.94}, "shifts": [{"from": "free Si(nPr)Cl3's C bonded to 2 H and 2 C", "eV": {"r²SCAN": -2.11, "HSE06": -2.12, "PBEsol": -2.12}, "initial-state_part_in_r²SCAN_eV": -1.26, "final-state_part_in_r²SCAN_eV": -0.85}], "in_r²SCAN": {"bader_charge_without_and_with_the_hole_e": [0.03, -1.07], "species'_gain_of_bader_electrons_with_the_hole": 0.09, "correction_for_the_hole's_images_already_included_eV": 2.58}}, {"line": "C 1s", "atom": "C5", "which_is": "C in C3H7Cl2Si, bonded to 3 H and C", "atoms_like_it_with_itself": 1, "bond_lengths_ang": {"H": [1.09, 1.09, 1.1], "C": [1.52]}, "height_over_the_clean_face's_outermost_heavy_atom_ang": 3.2, "binding_energy_eV": {"r²SCAN": 289.05, "HSE06": 289.05, "PBEsol": 289.05}, "shifts": [{"from": "free Si(nPr)Cl3's C bonded to 3 H and C", "eV": {"r²SCAN": -1.73, "HSE06": -1.74, "PBEsol": -1.76}, "initial-state_part_in_r²SCAN_eV": -0.9, "final-state_part_in_r²SCAN_eV": -0.83}], "in_r²SCAN": {"bader_charge_without_and_with_the_hole_e": [-0.02, -1.1], "species'_gain_of_bader_electrons_with_the_hole": 0.08, "correction_for_the_hole's_images_already_included_eV": 2.63}}, {"line": "O 1s", "atom": "O6", "which_is": "surface O bonded to 2 Al, and to Si of the species", "atoms_like_it_with_itself": 1, "bond_lengths_ang": {"Al": [1.86, 2.15], "species Si": [1.61]}, "hydrogen_bonds": ["accepted from O, 2.28 Å from the H"], "height_over_the_clean_face's_outermost_heavy_atom_ang": 0.2, "binding_energy_eV": {"r²SCAN": 535.23, "HSE06": 535.15, "PBEsol": 535.29}, "shifts": [{"from": "the substrate's own line", "eV": {"r²SCAN": 0.99, "HSE06": 0.99, "PBEsol": 0.95}, "initial-state_part_in_r²SCAN_eV": 0.85, "final-state_part_in_r²SCAN_eV": 0.14}], "in_r²SCAN": {"bader_charge_without_and_with_the_hole_e": [-1.62, -0.93], "correction_for_the_hole's_images_already_included_eV": 2.33}}], "agreement_of_the_functionals": {"shifts_whose_sign_they_agree_on": 6, "shifts_whose_sign_they_disagree_on": 0, "their_mean_span": "0.02 eV, or 1% of the shifts' mean size"}, "clean_face's_top_atoms'_binding_energies_in_r²SCAN_eV": ["O bonded to H and 2 Al, 0.0 Å deep: 535.89", "O bonded to 4 Al, 2.2 Å deep: 534.48"], "structure": {"about": "In Å, with z along the outward normal. The atoms with lines are numbered, and the rest of the species and the slab's nearest atoms follow.", "cell_ang": [[12.576, 0.0, 0.0], [-6.288, 10.891, 0.0], [0.0, 0.0, 21.0]], "atoms": ["Si1 0.00 0.00 0.00", "Cl2 1.83 0.53 0.90", "C3 -0.43 -1.58 0.87", "C4 -1.93 -1.89 1.06", "C5 -2.18 -3.35 1.41", "O6 0.01 0.18 -1.60", "H -1.64 -3.63 2.31", "H -1.84 -4.01 0.61", "H -3.24 -3.54 1.58", "H -2.48 -1.61 0.15", "H -2.32 -1.24 1.85", "H 0.08 -2.39 0.35", "H 0.04 -1.51 1.86", "Cl -1.29 1.41 0.89", "Al 1.05 1.25 -2.71", "Al 0.18 -1.37 -3.07", "H -0.58 -3.04 -1.61", "H -3.29 -3.27 -1.01", "H 2.79 0.83 -1.04", "H -1.74 2.43 -1.00", "H -2.25 0.33 -1.86", "O -2.96 -0.34 -1.87", "O -0.99 -2.21 -1.88", "H -1.22 -4.61 -1.82", "O 1.55 -1.90 -1.87", "O -2.07 -5.07 -1.83", "O 0.64 2.78 -1.84", "O 2.62 0.75 -1.98", "O -3.65 -3.01 -1.85", "O 1.31 -0.21 -3.97", "H 2.30 -1.28 -1.84", "O -0.33 1.69 -3.97", "Al -2.54 -1.87 -2.74", "O -1.92 2.33 -1.94", "H 1.12 -4.80 -1.01", "O -1.41 -0.90 -3.98", "O 0.75 -4.49 -1.84", "H -5.34 -0.54 -1.00"]}, "run_times": ["the ground state of a slab in VASP, in PBEsol and then r²SCAN and then HSE06, with its answer to a field (166 atoms): 2,215 s on 16 vCPUs (Intel Xeon).", "a core hole of a slab in VASP, in PBEsol and then r²SCAN and then HSE06, 6 runs (166 atoms): 1,011 to 1,199 s each on 16 vCPUs (AMD EPYC, Intel Xeon)."]}